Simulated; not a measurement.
{"formula": "Ba6PdSb2", "space_group": "P-62m", "property": "magnetic moments under pressure", "method": {"name": "r²SCAN+rVV10, from cells of slightly less and more volume with the shape and atoms relaxed, at 0 K", "program": "dft", "known_error": "In our tests of r²SCAN on three strongly magnetic metals, the net moment's fall with pressure was within 12% of the measured one in two of them, but three times too small in YFe₂, and in 29 crystals whose d ln m/d ln V was 1 or more, another meta-GGA found no magnetic order in half, and typically differed by a factor of two in the rest."}, "notes": ["The values leave out spin–orbit coupling."], "caution": "Some of these results are doubtful; see the notes after them.", "structure": {"cell": {"a": 9.108, "c": 4.974}, "sites": [["Ba", "3f", 0.4249, 0, 0], ["Ba", "3g", 0.7546, 0, 0.5], ["Pd", "1a", 0, 0, 0], ["Sb", "2d", "1/3", "2/3", 0.5]], "relaxed_in": "r²SCAN+rVV10", "starting_structure": "a calculated one from the Alexandria database"}, "values": {"log_moment_slope_with_log_volume": null, "hydrostatic_bulk_modulus_GPa": 24.3}, "ground_state": {"method": "r²SCAN+rVV10", "program": "dft", "energy_above_hull_meV_per_atom": 79, "magnetic_order": "ferromagnetic", "kind_of_order_is_decided_in_this_method": false}, "notes_on_the_results": {"notes": ["With 2% less and more volume (steps of 0.02 in ln V), and the shape and atoms relaxed, in the same magnetic order, the pressure changes by +0.51 and −0.47 GPa, which is a bulk modulus of 24.3 GPa. Each 1% of volume changes a by 0.33% and c by 0.34%.", "The integral of the spin density's size, which is 0.06 μB per atom, changes by −5.12% when squeezed and by +57.56% when stretched. Those make no single slope, as where the spin state changes. The squeezed side alone gives a d ln m/d ln V of 2.56 and the stretched side 28.78, and neither counts as a result.", "Its elastic constants didn't settle whether the structure is mechanically stable, and these results are for it with its symmetry kept.", "The remaining notes are on the crystal's structure and ground state.", "The magnetic order is undecided, since the lowest states are too close to rank with confidence. DFT often gives a metal weak moments that the real one lacks, so this one's may not be real."]}, "run_times": {"this_property": ["r²SCAN+rVV10 relaxation in a fixed cell, 7 runs (9 atoms, 360 k-points, spin-polarised): from 27 s (2 steps) to 2.6 min (3 steps) on 16 vCPUs, summing to 10 min."]}}